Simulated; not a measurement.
{"formula": "Sr3Cd8Ge4", "space_group": "I4/mmm", "property": "relaxed structure and formation energy", "method": {"name": "r²SCAN", "program": "dft", "known_error": "On alloys and other crystals with few anions or none in our tests, it missed measured formation enthalpies by 0.05 eV per atom and volumes by 1.5% on average. Its competing phases and elements may have used any of our builds. Put on one zero, their energies agreed within 0.13 meV per atom in nine of ten, but about one magnetic run in fifty ended in another state."}, "notes": ["A learned potential took the relaxation's first steps, and DFT finished it. No distortion of lower symmetry was looked for, except any that an order of spins or orbitals brings, so the crystal may be unstable against one.", "The hull is built from a list of measured and predicted phases of these elements, in the same method. Most of those were relaxed by a learned potential and then loosely by DFT, which in a few left the potential's cell as it was.", "The states at the Fermi level are averaged over about 0.1 eV.", "A label such as Sr1 counts that element's sites, in the structure's order.", "The formation energy is relative to fcc Sr (ferromagnetic in r²SCAN, unlike the real metal; the moments lower that metal by about 8 meV per Sr atom), hcp Cd and diamond Ge.", "Our list of phases has no other structure of this formula, so none was compared."], "values": {"formation_energy_eV_per_atom": -0.384, "energy_above_hull_meV_per_atom": 0, "cohesive_energy_eV_per_atom": 2.35, "band_gap_eV": 0.0, "states_at_fermi_level_per_eV_per_atom": 0.22, "unenhanced_sommerfeld_coefficient_mJ_per_K2_per_mol_of_atoms": 0.51, "density_g_per_cm3": 6.58, "volume_Å3_per_atom": 24.43, "magnetic_order": "none", "dimensions_of_bonding": 3, "is_polar": false, "nearest_neighbours_Å": {"Ge–Ge": 2.51, "Cd–Ge": 2.65, "Sr–Ge": 3.41}, "neighbours": {"Sr1": "8 Ge at 3.43 Å and 8 Cd at 3.70 Å", "Sr2": "4 Ge at 3.41 Å and 12 Cd (4 at 3.51, 4 at 3.63 and 4 at 3.92 Å)", "Cd1": "4 Ge at 2.80 Å, 4 Cd at 3.19 Å and 4 Sr at 3.63 Å", "Cd2": "1 Ge at 2.65 Å, 4 Cd at 2.86 Å and 4 Sr at 3.51 Å", "Cd3": "2 Ge at 2.81 Å, 6 Cd (2 at 2.86 and 4 at 3.19 Å) and 4 Sr (2 at 3.70 and 2 at 3.92 Å)", "Ge1": "5 Cd (1 at 2.65 and 4 at 2.80 Å) and 4 Sr at 3.41 Å", "Ge2": "1 Ge at 2.51 Å, 4 Cd at 2.81 Å and 4 Sr at 3.43 Å"}, "lowest_mixture_of_other_formulas": [{"formula": "Sr2Cd5Ge3", "space_group": "P4mm", "share_of_atoms": 0.667, "formation_energy_eV_per_atom": -0.379, "structure_is_by_analogy": true}, {"formula": "SrCd3Ge", "space_group": "I4mm", "share_of_atoms": 0.333, "formation_energy_eV_per_atom": -0.373, "structure_is_from": "our own calculations"}], "energy_above_that_mixture_meV_per_atom": -7}, "structure": {"cell": {"a": 4.516, "c": 35.941}, "sites": [["Sr", "2a", 0, 0, 0], ["Sr", "4e", 0, 0, 0.3291], ["Cd", "4d", 0, 0.5, 0.25], ["Cd", "4e", 0, 0, 0.1303], ["Cd", "8g", 0, 0.5, 0.0816], ["Ge", "4e", 0, 0, 0.2039], ["Ge", "4e", 0, 0, 0.4651]], "relaxed_in": "r²SCAN", "before_relaxation": {"source": "a calculated one from the Open Quantum Materials Database", "space_group": "I4/mmm", "cell": {"a": 4.552, "c": 36.137}, "sites": [["Sr", "2a", 0, 0, 0], ["Sr", "4e", 0, 0, 0.33], ["Cd", "4d", 0, 0.5, 0.25], ["Cd", "4e", 0, 0, 0.1305], ["Cd", "8g", 0, 0.5, 0.0817], ["Ge", "4e", 0, 0, 0.2038], ["Ge", "4e", 0, 0, 0.4649]]}}, "notes_on_the_results": {"notes": ["The relaxed crystal is itself among the listed phases, one from OQMD.", "No lower state came from starting with parallel spins."]}, "run_times": {"relaxation_and_ground_state": ["r²SCAN single point, 5 runs (15 atoms): from 10 s (25 k-points, spin-polarised) to 30 s (256 k-points) on 4 vCPUs (AMD EPYC), summing to 97 s.", "r²SCAN relaxation, 2 runs (15 atoms, 5 steps): 15 s (128 k-points) and 18 s (256 k-points) on 16 vCPUs (AMD EPYC).", "r²SCAN single point with band energies (15 atoms, 144 k-points, bands at 91 k-points): 20 s on 16 vCPUs (AMD EPYC).", "Together these used 21 vCPU-minutes."]}}